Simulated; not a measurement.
{"formula": "SrCaAu6", "space_group": "Pm-3", "property": "plasma frequency and Fermi velocity", "method": {"name": "r²SCAN", "program": "The DFT code and BoltzTraP2 26.3.1", "known_error": "In our tests on 28 metals, its plasma frequencies missed the measured ones by 13% in the median and were mostly too high, most of all in the magnets Fe and FeSn, at 1.7 and 2.6 times the measured."}, "notes": ["BoltzTraP2 interpolated the bands from 195 irreducible k-points. The sums over the Fermi surface are at 300 K, without spin–orbit coupling. The plasma frequency is Drude's, unscreened. All electrons are taken to have one mean free path λ, which isn't calculated. Correlations that make electrons heavier are left out."], "structure": {"cell": {"a": 5.544}, "sites": [["Sr", "1a", 0, 0, 0], ["Ca", "1b", 0.5, 0.5, 0.5], ["Au", "6f", 0.2526, 0, 0.5]], "relaxed_in": "r²SCAN", "starting_structure": "a calculated one from the Alexandria database"}, "values": {"plasma_frequency_eV": 5.5, "rms_fermi_velocity_1e5_m_per_s": 9.43, "resistivity_times_mean_free_path_1e-16_ohm_m2": 15.9}, "ground_state": {"method": "r²SCAN", "program": "dft", "energy_above_hull_meV_per_atom": 104, "magnetic_order": "none"}, "notes_on_the_results": {"notes": ["On their own k-mesh, these sums have 0.28 states per eV and atom at the Fermi level."]}, "run_times": {"this_property": ["r²SCAN single point with band energies, 2 runs (8 atoms, 250 k-points): 12 s (bands at 35 k-points) and 21 s (bands at 88 k-points) on 4 vCPUs (Intel Xeon).", "r²SCAN single point with band energies, 3 runs (8 atoms, 250 k-points): from 14 s (bands at 195 k-points) to 26 s (bands at 320 k-points) on 16 vCPUs, summing to 55 s.", "BoltzTraP2, band interpolation and Boltzmann transport, 3 runs (8 atoms, 4 bands): from 9 s (195 irreducible k-points) to 11 s (88 irreducible k-points) on 4 vCPUs (AMD EPYC), summing to 30 s.", "Together these used 19 vCPU-minutes."]}}